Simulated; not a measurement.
{"material": "amorphous Ni₅₄Si₃₄B₁₂", "nominal_atomic_percent": {"B": 12.0, "Ni": 54.0, "Si": 34.0}, "how_its_cells_were_made": "The learned potential PET-MAD-S 1.6 cooled 6 melts of about 100 atoms (starting temperature 2100 to 2500 K) at 59 to 69 K/ps, with its pressure corrected to DFT's, to 45% of their starting temperature, and then to 300 K in a few ps. VASP, in r²SCAN at one k-point, without spin, then relaxed each glass's atoms and volume at 0 K. So fast a quench leaves more disorder than a real glass has, and the composition may really crystallise or unmix.", "cells": 6, "density": {"method": "The volume that VASP's r²SCAN gave after the learned potential's quench.", "known_error": "Against 31 measured amorphous metals it was 3% high on average, and its root-mean-square error in a change was 9%.", "g_per_cm3": 6.55}, "resistivity": {"method": "Calculated by the Kubo–Greenwood formula, in r²SCAN without spin, by our plane-wave PAW DFT code, at 500 eV on a shifted 3×3×3 mesh. The formula's delta function is broadened to a half-width of 0.1 eV at 1/e of its height. The cells' conductivities are averaged over the axes and then over the cells. The structure is VASP's relaxed one, with no thermal motion, so the temperature enters only by the Fermi function. Spin–orbit coupling, localisation beyond the cell, and a real sample's impurities, voids and surfaces are left out.", "known_error": "It narrowly missed our bar on 93 measured amorphous metals with under 40% of Mn, Fe and Co. It was about 10% low on average, and the root-mean-square error of the logarithm was 26% (32% among films), against 53% for one constant. By a split made afterwards, the 71 that are based on transition metals give 21% against 28%, with 83% of clearly different pairs in the right order, where our bar is 85%. All ten that measure over 300 µΩ cm came out at 0.4 to 0.7 of that. Only one of the 93 held nitrogen, and none was a boride or phosphide of an early transition metal.", "numerical_tests": "In tests on other cells, a 4×4×4 mesh moved seven resistivities by −2 to +7%. In PBEsol, 200 atoms moved three glasses' by about 1%, and raised a better conductor's by 19%. Our own sum on VASP's matrix elements agreed within 3% in three cells, in r²SCAN and PBEsol.", "cautions": ["Some of these results are doubtful; see the notes after them."], "at_300_k_microohm_cm": 195.0, "its_standard_error_over_the_cells": 10.0, "by_cell_microohm_cm": {"1": 212.0, "2": 234.0, "3": 187.0, "4": 205.0, "5": 158.0, "6": 193.0}, "at_other_broadenings_microohm_cm": {"0.05 eV": 229.0, "0.2 eV": 183.0, "0.4 eV": 180.0}, "notes_on_the_results": {"cautions": ["In cells 1, 2, 3, 4, 5 and 6, the program found no broadening at which the conductivity is level at 300 K.", "Among the checked alloys that were calculated at 100 to 200 µΩ cm, one constant did as well as this method (22%), so a small difference from another such alloy may not be real."]}}, "thermal_conductivity": {"method": "The electrons' part is from the same Kubo–Greenwood sums, in r²SCAN without spin, by our plane-wave PAW DFT code. The vibrations' part is by the harmonic theory of Allen and Feldman, in r²SCAN without spin, by our plane-wave PAW DFT code. That relaxed the atoms of cells 1 and 2 again, and found the force constants by perturbation theory, at 500 eV and Γ with the levels smeared by 0.2 eV. They were interpolated to 4×4×4 wavevectors, and the theory's delta function was given a standard deviation of 0.78 to 0.79 meV. The structure is frozen at every temperature. Anharmonicity and the long free paths of sound waves are left out.", "known_error": "It failed our check on 17 totals from laboratories, with a root-mean-square error of the logarithm of 44%, against 42% for a guess from one resistivity for all. Without one paper's three Fe–Sn films, whose values are indirect, those are 27 and 39%. By a split made afterwards, the seven non-magnetic ones, all bulk glasses of Zr or Pd, give 9 and 15%, but are too few to judge by. The electrons' part has the resistivity's error. In five non-magnetic glasses the vibrations' part was 0.4 to 0.8 of what the measured total leaves after the Wiedemann–Franz law. Only room temperature was compared.", "cautions": ["Some of these results are doubtful; see the notes after them."], "total_at_300_k_w_per_m_k": 4.52, "electrons_part_at_300_k_w_per_m_k": 3.78, "their_lorenz_number_v2_per_k2": 2.46e-08, "vibrations_part_at_300_k_w_per_m_k": 0.74, "total_by_temperature_w_per_m_k": {"100 K": 1.76, "150 K": 2.5, "200 K": 3.19, "250 K": 3.85, "300 K": 4.52, "400 K": 5.86, "500 K": 7.22, "600 K": 8.6}, "notes_on_the_results": {"cautions": ["In cell 1, some interpolated modes away from Γ are imaginary, and are left out."]}}, "thermopower": {"method": "The same Kubo–Greenwood sums, in r²SCAN without spin, by our plane-wave PAW DFT code.", "known_error": "It isn't converged in the mesh or the broadening, and halving or doubling that flipped its sign in about a third of 270 alloys. In three papers' nine glasses, eight of them based on Ca or Ga, its sign was right, and its root-mean-square error was 4 µV/K, against 6 for guessing zero. It didn't follow their changes with composition.", "at_300_k_microvolt_per_k": -1.4, "its_standard_error_over_the_cells": 2.0, "at_other_broadenings_microvolt_per_k": {"0.05 eV": -3.8, "0.2 eV": -0.1}}, "density_of_states": {"method": "Our sums over the same levels, in r²SCAN without spin, by our plane-wave PAW DFT code, each broadened by exp(−x²/s²) with s = 0.15 eV, and counting both spins.", "known_error": "It wasn't checked against measurements. A measured Sommerfeld coefficient is larger than the bare one, by the electrons' coupling to vibrations and spins.", "at_the_fermi_level_per_ev_and_atom": 0.33, "bare_sommerfeld_coefficient_mj_per_k2_and_mole_of_atoms": 0.77, "by_depth_below_the_fermi_level_per_ev_and_atom": {"0.5 eV": 0.47, "1 eV": 0.78, "1.5 eV": 1.37, "2 eV": 1.72, "2.5 eV": 1.44, "3 eV": 1.38, "3.5 eV": 1.33, "4 eV": 0.97, "4.5 eV": 0.77, "5 eV": 0.59, "5.5 eV": 0.44, "6 eV": 0.36, "6.5 eV": 0.3, "7 eV": 0.25, "7.5 eV": 0.18, "8 eV": 0.16}}, "thermodynamics": {"method": "Our harmonic sums over the modes of cells 1 and 2, in r²SCAN without spin, by our plane-wave PAW DFT code, at constant volume and with no part for electrons or spins.", "known_error": "They weren't checked against measurements. They leave out anharmonicity, expansion, the glass transition and the configurational entropy.", "heat_capacity_j_per_g_k": {"100 K": 0.248, "150 K": 0.359, "200 K": 0.428, "250 K": 0.472, "300 K": 0.5, "400 K": 0.533, "500 K": 0.551, "600 K": 0.561}, "vibrational_entropy_at_300_k_j_per_k_and_mole_of_atoms": 24.6, "zero_point_energy_mev_per_atom": 49.9}, "run_times": ["r²SCAN ground state and Kubo–Greenwood sums in our DFT code, 6 runs (100 atoms): 130 to 147 s each on 16 vCPUs (AMD EPYC).", "r²SCAN relaxation, perturbation theory and Allen–Feldman sums in our DFT code, 2 runs (100 atoms): 472 to 536 s each on 16 vCPUs (AMD EPYC)."]}